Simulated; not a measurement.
{"material": "amorphous Ta₀.₆Ge₀.₄O₂.₃ on Ge", "family": "amorphous insulators on silicon, germanium and other cubic channels", "design": {"channel": "Ge", "host": "Ta", "guest": "Ge", "share": 0.4, "nitrogen": 0}, "what": "one periodic stack of amorphous Ta₀.₆Ge₀.₄O₂.₃ and Ge(001), with two interfaces", "formula": "Ta24Ge104O108", "method": "A stack is periodic, with two abrupt interfaces on Ge(001), and has no native oxide, interlayer, hydrogen or fixed charge. The insulator has just enough extra anions to take the electrons of the faces' cut bonds. The insulator was melted and quenched between the faces by the learned potential PET-MAD, with every mass set to 25 u, under restraints that keep the channel whole, its back bonds free of anions, the anions apart and the film unpolarised. Then r²SCAN relaxed it for up to about eight steps at one k-point, with the channel's inner planes held, and lined up the two sides by the potentials at their atoms. The insulator's edges are medians over 6 cells of the glass alone, which PET-MAD quenched and r²SCAN relaxed. They are from PBE0 with 1/ε∞ of exact exchange, in one snapshot of PET-MAD's zero-point and 300 K vibrations. The channel's edges are HSE06's at r²SCAN's lattice, with the valence edge raised as spin–orbit coupling raises r²SCAN's. The code is our DFT code, but for the channel's lattice and spin–orbit shift and the glass's ε∞, which are VASP's.", "check_against_measurements": {"summary": "This method failed its check, against internal photoemission from one group on 12 channels and photoemission from seven groups on silicon. Between channels, a change in the insulator's conduction edge over the channel's valence edge was 0.68 eV off (root mean square), where 0.5 was allowed and predicting no change gives 0.70. A change of insulator was 0.69 eV off for electrons, against 0.64, and 0.87 for holes, against 0.92. Without silica, both were about twice as far off as predicting no change. Against internal photoemission, the conduction edges of insulators other than silica lay 0.5 eV too low on silicon, on average, and 0.5 eV too high on germanium. Barriers for holes were 0.7 eV too high on average, and Al₂O₃'s and HfO₂'s on silicon 0.9 to 2.3 eV too high. Nine of the alloy channels weren't compared, SiGe among them. The channel's gap, which the barrier for electrons subtracts, is unchecked, as are the density, the permittivity and the bonds.", "properties": {}}, "caveats": ["The potential feels no long-range field, and it sets where the ions near the interface end up, and so the interface's dipole. Melting eight pairs again in r²SCAN moved their mean barriers by up to 0.7 eV, and the standard errors leave that out.", "A stack has a gap if r²SCAN gives it over 0.3 eV at its one k-point. The others are averaged in, and the mean is unsound if they are the majority.", "By our own rule, a cell is partly crystallised if its cations' strongest Bragg peak is over half a perfect crystal's. Glassy ones have 0.15 to 0.4 of it, and some lie between.", "The hybrid's gaps of these glasses can miss those of real films by about 2 eV either way. Silica's is 9.9 eV against a measured 8.9 (Afanas'ev and Stesmans, 2000)."], "this_stack": {"electron_barrier_ev": 1.655, "hole_barrier_ev": 3.985, "r2scan_gap_at_one_k_point_ev": 0.921}, "mean_of_all_stacks": {"electron_barrier_ev": 1.838, "hole_barrier_ev": 3.802, "percent_with_a_gap": 90.0}, "partly_crystallised": false, "strongest_bragg_peak_of_the_cations": 0.211, "mean_atom_of_the_channel_faces": {"bonds_to_insulator_anions": 2.062, "bonds_to_insulator_cations": 0.062, "bonds_along_the_face": 0.0, "share_with_under_four_bonds": 0.0}, "largest_force_left_ev_angstrom": 0.1, "quench_ps": 14.1, "structure_from_learned_potential": {"lattice_angstrom": [[11.361, 0.0, 0.0], [0.0, 11.361, 0.0], [0.0, 0.0, 35.005]], "sites_fractional": [["Ge", 0.0011, 0.0432, 0.405], ["Ge", 0.2162, 0.2411, 0.4072], ["Ge", 0.0187, 0.5198, 0.4087], ["Ge", 0.2365, 0.7407, 0.3993], ["Ge", 0.4918, 0.0177, 0.4007], ["Ge", 0.7799, 0.276, 0.4081], ["Ge", 0.5357, 0.5435, 0.403], ["Ge", 0.7551, 0.7364, 0.4159], ["Ge", 0.1204, 0.384, 0.3653], ["Ge", 0.357, 0.1353, 0.3636], ["Ge", 0.1137, 0.8882, 0.3676], ["Ge", 0.3851, 0.6365, 0.3622], ["Ge", 0.6328, 0.3814, 0.3681], ["Ge", 0.8719, 0.1423, 0.3611], ["Ge", 0.635, 0.8757, 0.3713], ["Ge", 0.8784, 0.6289, 0.3684], ["Ge", 0.0044, 0.2578, 0.3231], ["Ge", 0.2438, 0.9997, 0.3247], ["Ge", 0.9991, 0.754, 0.3264], ["Ge", 0.2556, 0.5019, 0.3255], ["Ge", 0.501, 0.2556, 0.3268], ["Ge", 0.75, 0.0012, 0.3264], ["Ge", 0.5116, 0.7606, 0.3249], ["Ge", 0.7536, 0.5038, 0.3261], ["Ge", 0.125, 0.125, 0.284], ["Ge", 0.375, 0.375, 0.284], ["Ge", 0.125, 0.625, 0.284], ["Ge", 0.375, 0.875, 0.284], ["Ge", 0.625, 0.125, 0.284], ["Ge", 0.875, 0.375, 0.284], ["Ge", 0.625, 0.625, 0.284], ["Ge", 0.875, 0.875, 0.284], ["Ge", 0.0, 0.0, 0.2434], ["Ge", 0.25, 0.25, 0.2434], ["Ge", 0.0, 0.5, 0.2434], ["Ge", 0.25, 0.75, 0.2434], ["Ge", 0.5, 0.0, 0.2434], ["Ge", 0.75, 0.25, 0.2434], ["Ge", 0.5, 0.5, 0.2434], ["Ge", 0.75, 0.75, 0.2434], ["Ge", 0.125, 0.375, 0.2028], ["Ge", 0.375, 0.125, 0.2028], ["Ge", 0.125, 0.875, 0.2028], ["Ge", 0.375, 0.625, 0.2028], ["Ge", 0.625, 0.375, 0.2028], ["Ge", 0.875, 0.125, 0.2028], ["Ge", 0.625, 0.875, 0.2028], ["Ge", 0.875, 0.625, 0.2028], ["Ge", 0.0, 0.25, 0.1623], ["Ge", 0.25, 0.0, 0.1623], ["Ge", 0.0, 0.75, 0.1623], ["Ge", 0.25, 0.5, 0.1623], ["Ge", 0.5, 0.25, 0.1623], ["Ge", 0.75, 0.0, 0.1623], ["Ge", 0.5, 0.75, 0.1623], ["Ge", 0.75, 0.5, 0.1623], ["Ge", 0.125, 0.125, 0.1217], ["Ge", 0.375, 0.375, 0.1217], ["Ge", 0.125, 0.625, 0.1217], ["Ge", 0.375, 0.875, 0.1217], ["Ge", 0.625, 0.125, 0.1217], ["Ge", 0.875, 0.375, 0.1217], ["Ge", 0.625, 0.625, 0.1217], ["Ge", 0.875, 0.875, 0.1217], ["Ge", 0.9976, 0.0061, 0.0817], ["Ge", 0.2496, 0.2517, 0.081], ["Ge", 0.0081, 0.4944, 0.08], ["Ge", 0.2515, 0.7507, 0.0795], ["Ge", 0.5048, 0.997, 0.0806], ["Ge", 0.7521, 0.251, 0.0798], ["Ge", 0.4986, 0.5032, 0.0827], ["Ge", 0.7522, 0.7494, 0.0811], ["Ge", 0.1171, 0.3575, 0.0371], ["Ge", 0.3873, 0.1317, 0.0431], ["Ge", 0.1265, 0.8866, 0.0424], ["Ge", 0.3793, 0.623, 0.0397], ["Ge", 0.6262, 0.3834, 0.0434], ["Ge", 0.8809, 0.1308, 0.0382], ["Ge", 0.632, 0.8762, 0.0397], ["Ge", 0.8823, 0.6251, 0.0423], ["Ge", 0.0192, 0.1934, 0.9856], ["Ge", 0.244, 0.0285, 0.0047], ["Ge", 0.9844, 0.7766, 0.0052], ["Ge", 0.2768, 0.4674, 0.0034], ["Ge", 0.4931, 0.2748, 0.0024], ["Ge", 0.7751, 0.9831, 0.999], ["Ge", 0.5318, 0.7264, 0.0005], ["Ge", 0.7348, 0.5213, 0.0038], ["O", 0.0105, 0.3104, 0.9534], ["O", 0.7234, 0.7101, 0.8099], ["Ta", 0.1394, 0.3918, 0.859], ["O", 0.9907, 0.3693, 0.875], ["Ta", 0.883, 0.3838, 0.9246], ["O", 0.5406, 0.675, 0.7617], ["O", 0.1177, 0.1317, 0.4244], ["O", 0.1704, 0.1559, 0.9888], ["O", 0.3126, 0.0396, 0.8401], ["O", 0.2619, 0.3182, 0.4499], ["O", 0.909, 0.7174, 0.7513], ["O", 0.83, 0.7431, 0.6177], ["Ta", 0.7546, 0.6935, 0.6622], ["O", 0.5517, 0.9465, 0.7227], ["O", 0.0839, 0.6101, 0.6677], ["O", 0.6732, 0.3533, 0.813], ["O", 0.741, 0.065, 0.8819], ["O", 0.7333, 0.2183, 0.454], ["Ta", 0.3404, 0.7853, 0.5718], ["O", 0.4881, 0.7953, 0.9559], ["Ta", 0.1541, 0.0942, 0.8484], ["O", 0.0988, 0.1302, 0.8017], ["O", 0.2492, 0.8665, 0.6009], ["O", 0.2276, 0.9907, 0.7034], ["O", 0.6929, 0.2818, 0.7391], ["O", 0.5145, 0.3299, 0.6739], ["Ge", 0.6963, 0.2288, 0.7858], ["Ge", 0.103, 0.47, 0.6507], ["O", 0.0927, 0.782, 0.7149], ["O", 0.3434, 0.8583, 0.8856], ["Ta", 0.85, 0.8149, 0.7875], ["Ta", 0.0997, 0.3722, 0.7392], ["O", 0.9795, 0.9368, 0.5931], ["O", 0.0713, 0.5391, 0.7427], ["O", 0.065, 0.7525, 0.4789], ["O", 0.0575, 0.3711, 0.687], ["O", 0.9461, 0.7805, 0.8297], ["Ge", 0.7555, 0.2088, 0.7003], ["O", 0.417, 0.5251, 0.6986], ["Ge", 0.2102, 0.6997, 0.4831], ["O", 0.973, 0.0708, 0.9566], ["O", 0.0181, 0.5121, 0.4585], ["O", 0.6677, 0.0493, 0.4922], ["Ge", 0.583, 0.9812, 0.7709], ["Ta", 0.1123, 0.6125, 0.931], ["O", 0.8299, 0.1582, 0.7956], ["O", 0.1371, 0.9219, 0.8521], ["Ge", 0.1691, 0.1232, 0.6869], ["O", 0.2881, 0.7697, 0.4461], ["O", 0.9062, 0.7418, 0.5424], ["Ta", 0.2378, 0.8447, 0.7272], ["Ge", 0.7389, 0.1698, 0.5831], ["O", 0.9263, 0.8913, 0.8998], ["O", 0.1067, 0.7148, 0.8885], ["O", 0.4846, 0.419, 0.6087], ["O", 0.5841, 0.9011, 0.6403], ["Ta", 0.3393, 0.8765, 0.8269], ["Ta", 0.8867, 0.0497, 0.9106], ["O", 0.3346, 0.6231, 0.5893], ["O", 0.4173, 0.5433, 0.8047], ["O", 0.6951, 0.3151, 0.5937], ["Ta", 0.5694, 0.6502, 0.8164], ["O", 0.9495, 0.2092, 0.4831], ["O", 0.2463, 0.8877, 0.7784], ["O", 0.7785, 0.4374, 0.8857], ["O", 0.4612, 0.4894, 0.4445], ["O", 0.2674, 0.7687, 0.5242], ["O", 0.809, 0.2273, 0.9236], ["Ge", 0.9279, 0.7995, 0.4959], ["O", 0.0529, 0.181, 0.5779], ["O", 0.866, 0.8602, 0.9872], ["Ta", 0.6374, 0.3904, 0.6375], ["O", 0.6342, 0.6227, 0.9823], ["O", 0.2843, 0.2175, 0.6732], ["Ta", 0.2703, 0.5891, 0.7941], ["Ge", 0.6556, 0.3974, 0.8604], ["Ge", 0.0829, 0.3305, 0.5724], ["Ge", 0.0273, 0.8275, 0.8685], ["O", 0.389, 0.3753, 0.9829], ["O", 0.8916, 0.0181, 0.4396], ["O", 0.37, 0.7986, 0.6964], ["Ge", 0.9866, 0.0825, 0.6099], ["O", 0.6725, 0.1005, 0.6775], ["O", 0.0675, 0.734, 0.9651], ["O", 0.0409, 0.3871, 0.5294], ["O", 0.82, 0.7632, 0.4614], ["O", 0.7339, 0.9083, 0.5701], ["O", 0.8818, 0.139, 0.7169], ["O", 0.9136, 0.9493, 0.5091], ["Ge", 0.6481, 0.9505, 0.6834], ["O", 0.4597, 0.0276, 0.4513], ["O", 0.2569, 0.5502, 0.4846], ["O", 0.7388, 0.0266, 0.9515], ["O", 0.488, 0.8665, 0.57], ["O", 0.1681, 0.4532, 0.8077], ["O", 0.5742, 0.213, 0.9643], ["O", 0.5813, 0.1266, 0.7873], ["Ge", 0.6015, 0.9439, 0.5925], ["Ta", 0.962, 0.1242, 0.7648], ["O", 0.9469, 0.96, 0.773], ["Ta", 0.3557, 0.3683, 0.684], ["O", 0.985, 0.3097, 0.7697], ["O", 0.033, 0.4267, 0.6091], ["O", 0.6898, 0.544, 0.6382], ["Ta", 0.6441, 0.1539, 0.9179], ["O", 0.8673, 0.6169, 0.69], ["O", 0.2123, 0.2457, 0.8667], ["Ta", 0.9382, 0.382, 0.4843], ["O", 0.8944, 0.3674, 0.4245], ["O", 0.3004, 0.9717, 0.9599], ["O", 0.5867, 0.533, 0.8547], ["O", 0.4777, 0.2759, 0.4821], ["O", 0.4627, 0.925, 0.7946], ["Ta", 0.4164, 0.915, 0.9278], ["O", 0.5153, 0.0359, 0.9132], ["O", 0.595, 0.6911, 0.6841], ["O", 0.4806, 0.7621, 0.8391], ["O", 0.5857, 0.1475, 0.4078], ["O", 0.2303, 0.5523, 0.9638], ["O", 0.7638, 0.8479, 0.6869], ["O", 0.2941, 0.6698, 0.7477], ["O", 0.1427, 0.6207, 0.4065], ["O", 0.2727, 0.3727, 0.7322], ["O", 0.5927, 0.2784, 0.8858], ["O", 0.0656, 0.0885, 0.6525], ["O", 0.4087, 0.4477, 0.5318], ["O", 0.009, 0.1061, 0.8781], ["O", 0.6014, 0.0971, 0.5875], ["Ta", 0.8398, 0.0888, 0.4894], ["O", 0.7196, 0.9197, 0.7786], ["O", 0.8407, 0.1271, 0.6188], ["O", 0.7587, 0.3252, 0.6681], ["Ge", 0.0071, 0.6503, 0.713], ["Ta", 0.5707, 0.1505, 0.4635], ["O", 0.6363, 0.6384, 0.4266], ["Ta", 0.364, 0.4171, 0.4783], ["O", 0.7897, 0.4364, 0.966], ["Ge", 0.8676, 0.8384, 0.5795], ["O", 0.2613, 0.4454, 0.6446], ["O", 0.9745, 0.5336, 0.9309], ["O", 0.1077, 0.1836, 0.7287], ["O", 0.8099, 0.158, 0.5401], ["Ta", 0.4636, 0.6722, 0.7147], ["O", 0.2543, 0.7157, 0.8253], ["O", 0.195, 0.5015, 0.8915], ["Ta", 0.3549, 0.4597, 0.5815], ["O", 0.2379, 0.3445, 0.5753], ["O", 0.8029, 0.4294, 0.5009]]}, "structure_after_r2scan": {"lattice_angstrom": [[11.361, 0.0, 0.0], [0.0, 11.361, 0.0], [0.0, 0.0, 35.005]], "sites_fractional": [["Ge", 0.0016, 0.0332, 0.404], ["Ge", 0.215, 0.2296, 0.406], ["Ge", 0.0194, 0.5168, 0.4096], ["Ge", 0.2371, 0.7348, 0.4003], ["Ge", 0.492, 0.0118, 0.396], ["Ge", 0.7737, 0.2644, 0.4052], ["Ge", 0.5285, 0.5336, 0.4034], ["Ge", 0.7453, 0.7297, 0.4138], ["Ge", 0.1196, 0.3788, 0.3669], ["Ge", 0.3549, 0.1292, 0.3617], ["Ge", 0.1135, 0.8793, 0.368], ["Ge", 0.3815, 0.6293, 0.3626], ["Ge", 0.6292, 0.3771, 0.368], ["Ge", 0.873, 0.1338, 0.3607], ["Ge", 0.6333, 0.8706, 0.3697], ["Ge", 0.8777, 0.6243, 0.3692], ["Ge", 0.0027, 0.2562, 0.3231], ["Ge", 0.2393, 0.9945, 0.3238], ["Ge", 0.9967, 0.7498, 0.3259], ["Ge", 0.2513, 0.4978, 0.3252], ["Ge", 0.4993, 0.2532, 0.3259], ["Ge", 0.7486, 0.9981, 0.3251], ["Ge", 0.5075, 0.7554, 0.3244], ["Ge", 0.752, 0.5013, 0.326], ["Ge", 0.125, 0.125, 0.284], ["Ge", 0.375, 0.375, 0.284], ["Ge", 0.125, 0.625, 0.284], ["Ge", 0.375, 0.875, 0.284], ["Ge", 0.625, 0.125, 0.284], ["Ge", 0.875, 0.375, 0.284], ["Ge", 0.625, 0.625, 0.284], ["Ge", 0.875, 0.875, 0.284], ["Ge", 0.0, 0.0, 0.2434], ["Ge", 0.25, 0.25, 0.2434], ["Ge", 0.0, 0.5, 0.2434], ["Ge", 0.25, 0.75, 0.2434], ["Ge", 0.5, 0.0, 0.2434], ["Ge", 0.75, 0.25, 0.2434], ["Ge", 0.5, 0.5, 0.2434], ["Ge", 0.75, 0.75, 0.2434], ["Ge", 0.125, 0.375, 0.2028], ["Ge", 0.375, 0.125, 0.2028], ["Ge", 0.125, 0.875, 0.2028], ["Ge", 0.375, 0.625, 0.2028], ["Ge", 0.625, 0.375, 0.2028], ["Ge", 0.875, 0.125, 0.2028], ["Ge", 0.625, 0.875, 0.2028], ["Ge", 0.875, 0.625, 0.2028], ["Ge", 0.0, 0.25, 0.1623], ["Ge", 0.25, 0.0, 0.1623], ["Ge", 0.0, 0.75, 0.1623], ["Ge", 0.25, 0.5, 0.1623], ["Ge", 0.5, 0.25, 0.1623], ["Ge", 0.75, 0.0, 0.1623], ["Ge", 0.5, 0.75, 0.1623], ["Ge", 0.75, 0.5, 0.1623], ["Ge", 0.125, 0.125, 0.1217], ["Ge", 0.375, 0.375, 0.1217], ["Ge", 0.125, 0.625, 0.1217], ["Ge", 0.375, 0.875, 0.1217], ["Ge", 0.625, 0.125, 0.1217], ["Ge", 0.875, 0.375, 0.1217], ["Ge", 0.625, 0.625, 0.1217], ["Ge", 0.875, 0.875, 0.1217], ["Ge", 0.0001, 0.0016, 0.0812], ["Ge", 0.2493, 0.2492, 0.0805], ["Ge", 0.0093, 0.4908, 0.0799], ["Ge", 0.2529, 0.7477, 0.0795], ["Ge", 0.5047, 0.9948, 0.0807], ["Ge", 0.7537, 0.2474, 0.0803], ["Ge", 0.4986, 0.501, 0.082], ["Ge", 0.7525, 0.7462, 0.081], ["Ge", 0.1138, 0.3509, 0.0359], ["Ge", 0.3817, 0.1224, 0.0418], ["Ge", 0.1253, 0.8772, 0.0405], ["Ge", 0.373, 0.615, 0.038], ["Ge", 0.624, 0.3746, 0.0429], ["Ge", 0.8778, 0.1223, 0.0378], ["Ge", 0.626, 0.8675, 0.039], ["Ge", 0.8787, 0.6162, 0.0416], ["Ge", 0.0136, 0.1876, 0.9861], ["Ge", 0.2381, 0.0203, 0.0022], ["Ge", 0.9828, 0.7631, 0.0042], ["Ge", 0.2731, 0.4565, 0.0015], ["Ge", 0.4897, 0.2643, 0.0025], ["Ge", 0.7743, 0.9688, 0.0004], ["Ge", 0.526, 0.7163, 0.0002], ["Ge", 0.7303, 0.5122, 0.0029], ["O", 0.9953, 0.2997, 0.952], ["O", 0.6894, 0.6763, 0.8048], ["Ta", 0.1177, 0.3611, 0.854], ["O", 0.9707, 0.3397, 0.8718], ["Ta", 0.8672, 0.3665, 0.9225], ["O", 0.5144, 0.6349, 0.7543], ["O", 0.117, 0.1214, 0.4238], ["O", 0.1651, 0.1461, 0.9851], ["O", 0.293, 0.0077, 0.8338], ["O", 0.2607, 0.3041, 0.4491], ["O", 0.8923, 0.6792, 0.7531], ["O", 0.8102, 0.7056, 0.6139], ["Ta", 0.7343, 0.6597, 0.6588], ["O", 0.5278, 0.9014, 0.7202], ["O", 0.0561, 0.5815, 0.6668], ["O", 0.6662, 0.3128, 0.8118], ["O", 0.7348, 0.0391, 0.8831], ["O", 0.73, 0.2021, 0.4511], ["Ta", 0.3107, 0.7528, 0.5691], ["O", 0.4745, 0.7775, 0.9549], ["Ta", 0.1384, 0.066, 0.8445], ["O", 0.0767, 0.1038, 0.7986], ["O", 0.2205, 0.8314, 0.5994], ["O", 0.1945, 0.9634, 0.6961], ["O", 0.6851, 0.2517, 0.7378], ["O", 0.4988, 0.2952, 0.6791], ["Ge", 0.6807, 0.1912, 0.7832], ["Ge", 0.0713, 0.4393, 0.6506], ["O", 0.066, 0.7553, 0.7132], ["O", 0.3335, 0.8378, 0.8812], ["Ta", 0.8222, 0.777, 0.7871], ["Ta", 0.0797, 0.3394, 0.7402], ["O", 0.9502, 0.9107, 0.5948], ["O", 0.0641, 0.5173, 0.7436], ["O", 0.048, 0.7453, 0.475], ["O", 0.0256, 0.3511, 0.6896], ["O", 0.9094, 0.7581, 0.8323], ["Ge", 0.7375, 0.1742, 0.6983], ["O", 0.3942, 0.5033, 0.6877], ["Ge", 0.1896, 0.6764, 0.4773], ["O", 0.9651, 0.0641, 0.956], ["O", 0.0028, 0.503, 0.4594], ["O", 0.6609, 0.0328, 0.4885], ["Ge", 0.5622, 0.945, 0.7675], ["Ta", 0.1018, 0.5886, 0.9277], ["O", 0.8112, 0.1153, 0.7934], ["O", 0.1168, 0.8912, 0.8453], ["Ge", 0.144, 0.1015, 0.6823], ["O", 0.2837, 0.7631, 0.4479], ["O", 0.8895, 0.7239, 0.5391], ["Ta", 0.2147, 0.8189, 0.7205], ["Ge", 0.7066, 0.143, 0.5789], ["O", 0.9237, 0.8681, 0.9023], ["O", 0.0988, 0.6952, 0.886], ["O", 0.4367, 0.3723, 0.6169], ["O", 0.5483, 0.883, 0.6369], ["Ta", 0.3152, 0.8417, 0.8228], ["Ta", 0.8798, 0.0269, 0.9117], ["O", 0.313, 0.5906, 0.5875], ["O", 0.3778, 0.5105, 0.7957], ["O", 0.6518, 0.2826, 0.5931], ["Ta", 0.534, 0.6074, 0.8091], ["O", 0.9366, 0.2011, 0.4839], ["O", 0.2374, 0.8623, 0.7711], ["O", 0.7558, 0.4173, 0.8838], ["O", 0.4576, 0.479, 0.4457], ["O", 0.2345, 0.7364, 0.5227], ["O", 0.7966, 0.2094, 0.9222], ["Ge", 0.9136, 0.7901, 0.4938], ["O", 0.0202, 0.156, 0.5741], ["O", 0.8679, 0.8511, 0.9858], ["Ta", 0.6079, 0.3549, 0.6388], ["O", 0.6319, 0.6162, 0.982], ["O", 0.2619, 0.19, 0.6675], ["Ta", 0.2311, 0.5579, 0.7837], ["Ge", 0.6393, 0.3638, 0.8579], ["Ge", 0.0427, 0.3082, 0.5711], ["Ge", 0.0099, 0.8029, 0.867], ["O", 0.3883, 0.3658, 0.9822], ["O", 0.8942, 0.0055, 0.4394], ["O", 0.3444, 0.7748, 0.6887], ["Ge", 0.9535, 0.0605, 0.6071], ["O", 0.645, 0.068, 0.679], ["O", 0.0572, 0.7036, 0.964], ["O", 0.995, 0.3794, 0.5313], ["O", 0.802, 0.7611, 0.46], ["O", 0.7077, 0.8751, 0.5688], ["O", 0.8634, 0.1008, 0.714], ["O", 0.8991, 0.9372, 0.5097], ["Ge", 0.6208, 0.9168, 0.6797], ["O", 0.4561, 0.0166, 0.4463], ["O", 0.2496, 0.5307, 0.4839], ["O", 0.7328, 0.0098, 0.9529], ["O", 0.4608, 0.8311, 0.5664], ["O", 0.1437, 0.4073, 0.8], ["O", 0.5692, 0.1984, 0.9641], ["O", 0.5623, 0.0925, 0.7818], ["Ge", 0.5714, 0.9131, 0.5883], ["Ta", 0.9419, 0.0847, 0.7621], ["O", 0.9282, 0.9229, 0.7704], ["Ta", 0.337, 0.3398, 0.6782], ["O", 0.957, 0.2765, 0.7662], ["O", 0.9928, 0.3883, 0.6115], ["O", 0.6631, 0.5083, 0.6385], ["Ta", 0.6356, 0.1301, 0.9188], ["O", 0.8428, 0.5908, 0.6905], ["O", 0.1954, 0.2177, 0.8624], ["Ta", 0.9126, 0.3735, 0.4818], ["O", 0.8898, 0.3526, 0.4228], ["O", 0.2895, 0.9557, 0.9573], ["O", 0.5569, 0.4885, 0.8464], ["O", 0.4752, 0.2618, 0.4805], ["O", 0.4509, 0.8879, 0.7953], ["Ta", 0.4028, 0.8929, 0.9254], ["O", 0.5076, 0.0115, 0.9139], ["O", 0.5718, 0.6716, 0.6777], ["O", 0.4414, 0.7114, 0.8335], ["O", 0.583, 0.1424, 0.4047], ["O", 0.2221, 0.524, 0.9585], ["O", 0.7409, 0.8195, 0.68], ["O", 0.2736, 0.6455, 0.7398], ["O", 0.1434, 0.6186, 0.4178], ["O", 0.2541, 0.3482, 0.7254], ["O", 0.5789, 0.247, 0.8843], ["O", 0.0312, 0.0838, 0.6496], ["O", 0.3903, 0.4133, 0.5345], ["O", 0.9997, 0.0757, 0.8765], ["O", 0.5717, 0.0652, 0.5805], ["Ta", 0.8305, 0.0765, 0.487], ["O", 0.7022, 0.8891, 0.7742], ["O", 0.8054, 0.0989, 0.6156], ["O", 0.7366, 0.2889, 0.6655], ["Ge", 0.9864, 0.6206, 0.7126], ["Ta", 0.5659, 0.1378, 0.4603], ["O", 0.6267, 0.6336, 0.4251], ["Ta", 0.3598, 0.4008, 0.4783], ["O", 0.7787, 0.4264, 0.9638], ["Ge", 0.8442, 0.8105, 0.5776], ["O", 0.2249, 0.4164, 0.6415], ["O", 0.9606, 0.5157, 0.9245], ["O", 0.0922, 0.1566, 0.7265], ["O", 0.7877, 0.1471, 0.5379], ["Ta", 0.4376, 0.647, 0.707], ["O", 0.2181, 0.684, 0.8156], ["O", 0.1726, 0.4751, 0.8848], ["Ta", 0.3233, 0.4271, 0.5824], ["O", 0.1971, 0.3278, 0.5713], ["O", 0.7721, 0.4189, 0.4939]]}, "definitions": "The barrier for holes is the channel's valence edge less the insulator's, and that for electrons is the insulator's conduction edge less the channel's. By our own rule, the glass's valence edge passes over one filled level for every 20 anions, which in oxides usually puts it 0.2 to 0.7 eV under the highest, and with nitrogen can put it further. Its conduction edge passes over up to as many empty levels that are spread over fewer than ten atoms.", "run_times": ["r²SCAN and HSE06 on the channel's crystal in our DFT code (8 atoms): 44 s on 16 vCPUs (Intel Xeon).", "melt, quench and vibrations of the glass with PET-MAD, 6 runs (99 atoms): 1,919 to 2,270 s each on 4 vCPUs (AMD EPYC).", "r²SCAN relaxation of the glass in our DFT code, 6 runs (99 atoms): 188 to 647 s each on 16 vCPUs (AMD EPYC, Intel Xeon).", "levels of the glass in our DFT code, once with HSE06 and twice with dielectric-dependent PBE0, 6 runs (99 atoms): 262 to 554 s each on 16 vCPUs (AMD EPYC, Intel Xeon).", "melt and quench of the insulator on the channel with PET-MAD, 10 runs (236 atoms): 739 to 1,341 s each on 16 vCPUs (AMD EPYC, Intel Xeon).", "r²SCAN relaxation of the stack in our DFT code, 10 runs (236 atoms): 302 to 1,204 s each on 16 vCPUs (AMD EPYC, Intel Xeon)."]}